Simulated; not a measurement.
{"formula": "RbInI4", "space_group": "R3c", "property": "spin–orbit splittings at the band edges", "method": {"name": "r²SCAN with spin–orbit coupling", "program": "dft", "known_error": "In our tests on 11 semiconductors with no atom heavier than tellurium, r²SCAN's split-off energies were typically 5% under the measured ones (in Carrier and Wei, arXiv:cond-mat/0403409), while its gaps are usually too narrow, and its spin splittings have had only one test against measurement (Sakano et al., arXiv:1205.3005)."}, "notes": ["The bands, and so the gap, were made self-consistent with spin–orbit coupling, with no atom moved.", "The remaining notes are on the crystal's structure and ground state.", "The gap of a halide in r²SCAN+rVV10 is typically 25 to 35% too narrow, by our tests.", "With spin–orbit coupling a gap in r²SCAN+rVV10 is usually too narrow, so it needn't be nearer the real one than the gap without."], "caution": "The crystal's structure or ground state is in some doubt; see the notes after the results.", "values": {"r²SCAN_gap_without_the_coupling_eV": 2.93, "r²SCAN_gap_with_the_coupling_eV": 2.67, "valence_top_at": "Γ", "conduction_bottom_at": "Γ", "valence_spin_splitting_meV": 0, "valence_spin_splitting_coefficient_α_eV_Å": "under 0.05", "conduction_spin_splitting_meV": 0, "conduction_spin_splitting_coefficient_α_eV_Å": "under 0.05"}, "structure": {"cell": {"a": 24.139, "c": 9.738}, "sites": [["Rb", "18b", 0.0084, 0.2145, 0], ["In", "18b", 0.0136, 0.1996, 0.5226], ["I", "18b", 0.0392, 0.115, 0.3934], ["I", "18b", 0.0448, 0.4928, 0.3423], ["I", "18b", 0.0607, 0.3876, 1.001], ["I", "18b", 0.1997, 0.4444, 0.3611]], "relaxed_in": "r²SCAN+rVV10", "starting_structure": "a measured one from the Crystallography Open Database"}, "ground_state": {"method": "r²SCAN+rVV10", "program": "dft", "energy_above_hull_meV_per_atom": 0, "magnetic_order": "none"}, "notes_on_the_results": {"notes": ["Without the coupling, neither edge is a threefold level that lies clear of the other bands, so no split-off energy is given.", "Spins at the valence edge: the band's two branches lie within 1 meV of each other. Near Γ they have no splitting that is linear in k, or one with a coefficient under 0.05 eV Å. The fit gives about 0.019, which is too small to be resolved here.", "Spins at the conduction edge: the band's two branches lie within 1 meV of each other. Near Γ they have no splitting that is linear in k, or one with a coefficient under 0.05 eV Å. The fit gives about 0.014, which is too small to be resolved here.", "The remaining notes are on the crystal's structure and ground state.", "Learned potentials relaxed some other structures of this formula and put them higher, and DFT didn't calculate them, so one may still be lower.", "The ground state's band edges weren't searched for again with spin–orbit coupling, so its gap with that may be too wide."]}, "run_times": {"this_property": ["r²SCAN single point (36 atoms, 7 k-points): 73 s on 4 vCPUs (Intel Xeon).", "r²SCAN single point (36 atoms, 32 k-points): 98 s on 16 vCPUs (Intel Xeon).", "r²SCAN single point with band energies, 2 runs (36 atoms, 7 k-points): 22 s (bands at 3 k-points) and 1.9 min (bands at 29 k-points) on 16 vCPUs (Intel Xeon).", "r²SCAN+SOC single point with band energies (36 atoms, 7 k-points, with a search for the band edges over many further k-points): 18 min on 16 vCPUs (Intel Xeon).", "Together these used 5.9 vCPU-hours."]}}